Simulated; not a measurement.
{"formula": "Ba2Ag12Sb7", "space_group": "P-3", "property": "orbital make-up of the electronic states", "method": {"name": "r²SCAN, with Löwdin's projections of the states", "program": "our DFT code", "known_error": "In our tests on 61 crystals, our DFT code and VASP agreed within 0.05 eV on a centre and 1 point on a share nine times in ten, but another choice of orbitals often changes a share by 10 to 60% of itself, and typically moves a centre by 0.1 eV, or by 0.3 for an early metal's d and 0.7 for a metal's p."}, "notes": ["Our DFT code projects the states on free atoms' orbitals, made orthogonal by Löwdin's method, and our own script averages over energy, so counts and shares are approximate.", "A shell's centre is the mean energy of the middle 80% of its filled states, over all its element's atoms, and its marks are the means around their 10% and 90% points. Its count includes its share of the bonds, so a formally empty shell has one too.", "Energies are from the Fermi level, and states are counted down to −12 eV, or −17 for Ba 5p, Sb 5s and Sb 5p. A shell may have gaps between its marks, so its centre is a mean and needn't be a level. Weight in a distant band can pull a mark far out, and the centre too.", "Densities of states are of both spins, and are converged to about 5%, except beside narrow peaks and in dips. Those at the Fermi level are averaged over about 0.1 eV, so beside a steep edge they take in its tail.", "The rest of the states lies in shells that aren't named, such as most elements' outer s, or in no orbital, as between the atoms. Most metals' empty p shells aren't projected on, so their neighbours' counts and shares take in part of that weight.", "The empty d shell of Ba is projected on for the shares, and not for the counts.", "The d shell of Ba is wide enough to take in part of the neighbours' states, so its weight at the Fermi level can be too high.", "These states are calculated without spin–orbit coupling, which would split Ba 5p and Sb 5p."], "structure": {"cell": {"a": 10.971, "c": 4.812}, "sites": [["Ba", "2d", "1/3", "2/3", 0.2638], ["Ag", "6g", 0.0541, 0.4259, 0.6948], ["Ag", "6g", 0.1221, 0.2514, 0.3269], ["Sb", "1a", 0, 0, 0], ["Sb", "6g", 0.1051, 0.7007, 0.7991]], "relaxed_in": "r²SCAN", "starting_structure": "a calculated one from the Alexandria database"}, "values": {"filled_shells": {"Ba 5p": {"electrons_per_atom": 6.0, "centre_eV": -13.89, "lower_mark_eV": -14.0, "upper_mark_eV": -13.5}, "Ag 4d": {"electrons_per_atom": 9.8, "centre_eV": -4.85, "lower_mark_eV": -5.7, "upper_mark_eV": -3.7}, "Sb 5s": {"electrons_per_atom": 1.8, "centre_eV": -9.4, "lower_mark_eV": -10.3, "upper_mark_eV": -3.7}, "Sb 5p": {"electrons_per_atom": 4.1, "centre_eV": -2.72, "lower_mark_eV": -5.7, "upper_mark_eV": -0.5}}, "states_at_the_fermi_level_per_eV_per_atom": 0.34, "mean_states_per_eV_per_atom_in_ranges_from_the_fermi_level": {"−1.5 to 0 eV": 0.43, "−0.3 to 0 eV": 0.37, "0 to 0.3 eV": 0.29, "0 to 1.5 eV": 0.18}, "shares_at_the_fermi_level_percent": {"Sb 5p": 66, "Ag 4d": 14, "Ba 5d": 7, "Sb 5s": 3, "the rest": 11}, "states_at_the_fermi_level_per_eV_per_atom_of_its_element": {"Ba 5d": 0.24, "Ag 4d": 0.084, "Sb 5s": 0.027, "Sb 5p": 0.67}}, "ground_state": {"method": "r²SCAN", "program": "our DFT code", "energy_above_hull_meV_per_atom": 60, "magnetic_order": "none"}, "notes_on_the_results": {"notes": ["Within 1.5 eV of the Fermi level the density of states, per eV and atom and averaged over about 0.1 eV, is highest (0.53) at −0.50 eV. Within 1.5 eV of the Fermi level it is lowest (0.006) at +1.20 eV."]}, "run_times": {"this_property": ["Our DFT code, r²SCAN single point with density of states, 2 runs (21 atoms, 128 k-points, 686-point k-mesh for the density of states): 58 s to 3.8 min each on 16 vCPUs.", "Of these, the runs added for the analysis of the shells (methods run: r²SCAN) used 15 vCPU-minutes.", "Of these, the runs added for the analysis of the Fermi level (methods run: r²SCAN) used 61 vCPU-minutes.", "A calculation may also rest on runs that weren't added for it."]}}